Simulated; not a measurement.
{"formula": "Zr5Bi2", "space_group": "C2/c", "property": "relaxed structure and formation energy", "method": {"name": "r²SCAN", "program": "dft", "known_error": "On compounds other than oxides and halides in our tests, it missed measured formation enthalpies by 0.06 eV per atom and volumes by 1.6% on average. Its competing phases and elements may have used any of our builds. Put on one zero, their energies agreed within 0.13 meV per atom in nine of ten, but about one magnetic run in fifty ended in another state."}, "notes": ["A learned potential took the relaxation's first steps, and DFT finished it. No distortion of lower symmetry was looked for, except any that an order of spins or orbitals brings, so the crystal may be unstable against one.", "The values with spin–orbit coupling rest on a further run, with no atom moved. All the others leave it out. In our tests on four compounds of Pb, formation energies lay 0.12 eV per atom below measured enthalpies on average without the coupling, and 0.03 below with it.", "The hull is built from a list of measured and predicted phases of these elements, in the same method. Most of those were relaxed by a learned potential and then loosely by DFT, which in a few left the potential's cell as it was.", "In our tests the cohesive energies of 22 transition metals missed by 0.4 eV per atom on average, and a compound carries its elements' errors in proportion.", "Without spin–orbit coupling, which lowers free atoms of Tl, Pb, Bi and Po, the cohesive energy is too high.", "The states at the Fermi level are averaged over about 0.1 eV.", "A label such as Zr1 counts that element's sites, in the structure's order.", "The formation energy is relative to ω-Zr (lower in r²SCAN than its usual form) and rhombohedral Bi.", "Our list of phases has no other structure of this formula, so none was compared."], "values": {"formation_energy_eV_per_atom": -0.27, "energy_above_hull_meV_per_atom": 93, "cohesive_energy_eV_per_atom": 4.99, "band_gap_eV": 0.0, "states_at_fermi_level_per_eV_per_atom": 0.89, "unenhanced_sommerfeld_coefficient_mJ_per_K2_per_mol_of_atoms": 2.1, "density_g_per_cm3": 8.81, "volume_Å3_per_atom": 23.54, "magnetic_order": "none", "formation_energy_with_spin_orbit_eV_per_atom": -0.239, "band_gap_with_spin_orbit_eV": 0.0, "states_at_fermi_level_with_spin_orbit_per_eV_per_atom": 0.89, "dimensions_of_bonding": 3, "is_polar": false, "nearest_neighbours_Å": {"Zr–Zr": 3.05, "Zr–Bi": 3.09}, "neighbours": {"Zr1": "8 Zr at 3.10 to 3.64 Å and 4 Bi at 3.11 Å", "Zr2": "8 Zr at 3.05 to 3.72 Å and 4 Bi (3 at 3.09 to 3.25 and 1 at 3.68 Å)", "Zr3": "7 Zr at 3.05 to 3.72 Å and 5 Bi at 3.14 to 3.25 Å", "Bi": "11 Zr (10 at 3.09 to 3.25 and 1 at 3.68 Å)"}, "shortest_distances_of_other_pairs_Å": {"Bi–Bi": 3.79}, "lowest_mixture_of_other_formulas": [{"formula": "Zr3Bi", "space_group": "I-4", "share_of_atoms": 0.571, "formation_energy_eV_per_atom": -0.324, "structure_is_from": "the Materials Project"}, {"formula": "Zr2Bi", "space_group": "I4/mmm", "share_of_atoms": 0.429, "formation_energy_eV_per_atom": -0.416, "structure_is_by_analogy": true}], "energy_above_that_mixture_meV_per_atom": 93}, "structure": {"cell": {"a": 15.969, "b": 5.67, "c": 7.283, "beta": 91.81}, "sites": [["Zr", "4e", 0, 0.1474, 0.25], ["Zr", "8f", 0.0725, 0.3748, 0.6079], ["Zr", "8f", 0.2127, 0.3696, 0.3219], ["Bi", "8f", 0.1397, 0.1314, 0.962]], "relaxed_in": "r²SCAN", "before_relaxation": {"source": "a calculated one from the Alexandria database", "space_group": "C2/c", "cell": {"a": 15.947, "b": 5.692, "c": 7.324, "beta": 91.8}, "sites": [["Zr", "4e", 0, 0.1501, 0.25], ["Zr", "8f", 0.0721, 0.3729, 0.607], ["Zr", "8f", 0.2123, 0.3696, 0.3219], ["Bi", "8f", 0.1399, 0.1319, 0.9614]]}}, "notes_on_the_results": {"notes": ["No lower state came from starting with parallel or opposed spins. The first, coarse run had moments, which died in the relaxation."]}, "run_times": {"relaxation_and_ground_state": ["The learned potential PET-MAD, first guess at the structure, which DFT may not use (14 atoms): 15 s on 4 vCPUs (AMD EPYC).", "r²SCAN single point, 2 runs (14 atoms): 17 s (36 k-points, spin-polarised) and 41 s (120 k-points, light settings) on 4 vCPUs.", "r²SCAN single point, 16 runs: from 10 s (14 atoms, 120 k-points, spin-polarised, light settings) to 55 s (28 atoms, 60 k-points, spin-polarised, light settings) on 16 vCPUs, summing to 6.3 min.", "r²SCAN relaxation, 2 runs (14 atoms, 120 k-points, spin-polarised, 6 steps): 69 to 71 s each on 16 vCPUs (Intel Xeon).", "r²SCAN single point with band energies (14 atoms, 144 k-points, bands at 225 k-points): 22 s on 16 vCPUs (AMD EPYC).", "r²SCAN single point with density of states (14 atoms, 75 k-points, 600-point k-mesh for the density of states): 13 s on 16 vCPUs (AMD EPYC).", "r²SCAN+SOC single point with density of states (14 atoms, 75 k-points, 600-point k-mesh for the density of states): 2.0 min on 16 vCPUs (AMD EPYC).", "Together these used 3.1 vCPU-hours."]}}